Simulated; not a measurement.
{"formula": "Sr3Ti2O7", "space_group": "I4/mmm", "property": "each d shell's own U and V, and the gap and moments with them", "method": {"name": "linear response for U and V, starting from the crystal as relaxed in r²SCAN", "program": "dft", "settings": {"element": "Ti"}, "run_in": "PBEsol+U+V", "as_run": ["The DFT code calculated U and V by linear response in PBEsol, without spin and with no atom moved, and repeated that until they were self-consistent."], "by_quantity": ["band gap: PBEsol with its own U and V"], "in_general": "U, the repulsion within a d shell, and V, that with the ligands' p shells, come from their occupations' response to shifted levels, self-consistently in PBEsol, on the ground state's structure and magnetic order. A U belongs to its functional and orbitals, here the 2+ ions'. Gaps missed measured ones by 0.7 eV on average. A 3d oxide's valence top can be falsely O p, as in LiCoO₂. The DFT code calculates the states, their responses and each U and V. Our own scripts take means, gaps and orbitals' shares from its outputs, and the middle of any V that it gives only as a range.", "caveats": ["U and V are calculated, but the orbitals on which they act were chosen here partly for giving gaps nearer to some measured ones, perhaps including this crystal's."]}, "notes": ["The DFT code calculated U and V by linear response in PBEsol, without spin and with no atom moved, and repeated that until they were self-consistent."], "structure": {"cell": {"a": 3.902, "c": 20.343}, "sites": [["Sr", "2a", 0, 0, 0], ["Sr", "4e", 0, 0, 0.1843], ["Ti", "4e", 0, 0, 0.4024], ["O", "2b", 0, 0, 0.5], ["O", "4e", 0, 0, 0.3064], ["O", "8g", 0, 0.5, 0.0961]], "relaxed_in": "r²SCAN", "starting_structure": "a measured one from the Crystallography Open Database"}, "values": {"mean_U_by_linear_response_in_eV": 6.06, "mean_V_to_the_ligands_by_linear_response_in_eV": 1.47, "band_gap_by_PBEsol+U+V_in_eV": 3.26, "largest_moment_of_an_atom_by_PBEsol+U+V_in_μB": 0, "d_share_of_the_valence-band_top_by_PBEsol+U+V_in_%": 0}, "notes_on_the_results": {"notes": ["U: Ti 6.06 eV. V: Ti–O 1.45 to 1.55 eV at 1.95 Å and 1.48 eV at 1.98 Å.", "Raising the d levels of one Ti atom drives electrons out of its shell at 0.331 per eV with the potential held, and at 0.123 once the other electrons have responded. U is roughly the difference of those two rates' reciprocals.", "Occupations of the natural d orbitals, out of 1: Ti, 2.03 electrons, 0.29, 0.27, 0.15 × 3 of each spin.", "Band gap: U and V give 3.26 eV, the same U alone gives 2.81 eV, and plain PBEsol gives 1.91 eV.", "Within 0.3 eV of the k-mesh's band edges, the valence band is 98% O p, and the conduction band 96% Ti d. Here d is counted on the 2+ ions' orbitals."]}, "run_times": {"this_calculation": ["PBEsol+U+V self-consistent Hubbard parameters by DFPT with ground states and bands (12 atoms, 25 k-points, 25-point q-mesh): 6.7 min on 4 vCPUs (AMD EPYC)."]}}